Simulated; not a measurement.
{"formula": "UFe8Al4", "space_group": "I4/mmm", "property": "orbital make-up of the electronic states", "method": {"name": "r²SCAN, with Löwdin's projections of the states", "program": "our DFT code", "known_error": "In our tests on 61 crystals, our DFT code and VASP agreed within 0.05 eV on a centre and 1 point on a share nine times in ten, but another choice of orbitals often changes a share by 10 to 60% of itself, and typically moves a centre by 0.1 eV, or by 0.3 for an early metal's d and 0.7 for a metal's p."}, "notes": ["Our DFT code projects the states on free atoms' orbitals, made orthogonal by Löwdin's method, and our own script averages over energy, so counts and shares are approximate.", "A shell's centre is the mean energy of the middle 80% of its filled states, over all its element's atoms, and its marks are the means around their 10% and 90% points. Its count includes its share of the bonds, so a formally empty shell has one too.", "Energies are from the Fermi level, and states are counted down to −12 eV, or −17 for U 6d and Al 3p. A shell may have gaps between its marks, so its centre is a mean and needn't be a level. Weight in a distant band can pull a mark far out, and the centre too.", "In reality the 5f states of U are much changed by spin–orbit coupling and by correlation, which are left out, so their figures are only a rough guide.", "Densities of states are of both spins, and are converged to about 5%, except beside narrow peaks and in dips. Those at the Fermi level are averaged over about 0.1 eV, so beside a steep edge they take in its tail.", "The rest of the states lies in shells that aren't named, such as most elements' outer s, or in no orbital, as between the atoms. Most metals' empty p shells aren't projected on, so their neighbours' counts and shares take in part of that weight.", "The d shell of U is wide enough to take in part of the neighbours' states, so its weight in the filled states and at the Fermi level can be too high.", "The remaining notes are on the crystal's structure and ground state.", "r²SCAN puts the magnetic metals Cr, Fe and Co too low in energy beside many of their compounds, so one that has been made can seem unstable, most of all where that element is among its competing phases.", "A partly filled 5f shell has several states in r²SCAN, and a calculation can end in one that is up to 0.1 eV per atom above the lowest, with another gap and another ranking of the magnetic orders. In our tests, r²SCAN's volumes for metals with moments on uranium ran from 4% too small to 7% too large.", "DFT can miss strong correlation in the 5f bands of uranium, so the real states at the Fermi level may be quite different.", "r²SCAN can give a metal moments that are too large, or that the real one lacks, and can choose the wrong order."], "caution": "The crystal's structure or ground state is in some doubt; see the notes after the results.", "values": {"filled_shells": {"U 6d": {"electrons_per_atom": 3.3, "centre_eV": -2.7, "lower_mark_eV": -5.6, "upper_mark_eV": -0.7}, "U 5f": {"electrons_per_atom": 2.9, "centre_eV": -0.6, "lower_mark_eV": -2.1, "upper_mark_eV": -0.2}, "Fe 3d": {"electrons_per_atom": 6.7, "centre_eV": -2.53, "lower_mark_eV": -4.4, "upper_mark_eV": -0.8}, "Al 3p": {"electrons_per_atom": 2.4, "centre_eV": -3.65, "lower_mark_eV": -7.4, "upper_mark_eV": -0.8}}, "states_at_the_fermi_level_per_eV_per_atom": 0.58, "mean_states_per_eV_per_atom_in_ranges_from_the_fermi_level": {"−1.5 to 0 eV": 1.05, "−0.3 to 0 eV": 0.82, "0 to 0.3 eV": 0.64, "0 to 1.5 eV": 0.78}, "shares_at_the_fermi_level_percent": {"Fe 3d": 54, "Al 3p": 17, "U 5f": 12, "U 6d": 6, "the rest": 11}, "states_at_the_fermi_level_per_eV_per_atom_of_its_element": {"U 6d": 0.43, "U 5f": 0.88, "Fe 3d": 0.51, "Al 3p": 0.33}}, "structure": {"cell": {"a": 8.633, "c": 4.843}, "sites": [["U", "2a", 0, 0, 0], ["Fe", "8f", 0.25, 0.25, 0.25], ["Fe", "8j", 0.2798, 0.5, 0], ["Al", "8i", 0.3492, 0, 0]], "relaxed_in": "r²SCAN", "starting_structure": "a calculated one from the Materials Project"}, "ground_state": {"method": "r²SCAN", "program": "our DFT code", "energy_above_hull_meV_per_atom": 83, "magnetic_order": "ferrimagnetic"}, "notes_on_the_results": {"notes": ["Within 1.5 eV of the Fermi level the density of states, per eV and atom and averaged over about 0.1 eV, is highest (1.61) at the lower end of that range. Within 1.5 eV of the Fermi level it is lowest (0.58) at the Fermi level.", "The remaining notes are on the crystal's structure and ground state.", "The ground state's moments on uranium are the spins alone, without the orbital moments that spin–orbit coupling brings. The real moments on uranium, and their order, may be quite different, and in many such metals they vanish."]}, "run_times": {"this_property": ["Our DFT code, r²SCAN single point with density of states (13 atoms, 9×9×9 k-mesh, 16×16×16 k-mesh for the density of states, spin-polarised): 99 s on 16 vCPUs (AMD EPYC)."]}}